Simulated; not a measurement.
{"formula": "RbBaHgBr5", "space_group": "C2/c", "property": "electric field gradients and quadrupole couplings", "method": {"name": "r²SCAN+rVV10", "program": "dft", "known_error": "These runs use's own PAW data, which differ from the ground state's."}, "notes": ["The gradients are for atoms at rest. Vzz is the tensor's principal value of largest size. A coupling is the size of eQVzz/h, for the isotope's tabulated quadrupole moment Q (Stone, IAEA, INDC(NDS)-0833, 2021). A site's number counts its element's sites in the structure's order.", "Spin–orbit coupling is left out, which can move the gradients at and beside Hg. In our tests it moved some heavy elements' by next to nothing, and Bi's in Bi₂Se₃ by over half.", "We haven't compared a gradient at Hg with measurement, so the known error doesn't cover it.", "The remaining notes are on the crystal's structure and ground state.", "The gap of a halide in r²SCAN+rVV10 is typically 25 to 35% too narrow, by our tests.", "With spin–orbit coupling a gap in r²SCAN+rVV10 is usually too narrow, so it needn't be nearer the real one than the gap without."], "values": {"sites": {"Rb": {"Vzz_1e21_V_per_m2": 3.49, "asymmetry": 0.59, "isotope": "87Rb", "quadrupole_coupling_size_MHz": 11.3, "highest_NQR_line_MHz": 5.95}, "Ba": {"Vzz_1e21_V_per_m2": -10.2, "asymmetry": 0.08, "isotope": "137Ba", "quadrupole_coupling_size_MHz": 58.2, "highest_NQR_line_MHz": 29.1}, "Hg": {"Vzz_1e21_V_per_m2": -8.22, "asymmetry": 0.62, "Vzz_axis": "at 41° to its shortest bond (to Br)", "isotope": "201Hg", "quadrupole_coupling_size_MHz": 76.9, "highest_NQR_line_MHz": 40.8}, "Br1": {"Vzz_1e21_V_per_m2": -2.89, "asymmetry": 0.24, "isotope": "79Br", "quadrupole_coupling_size_MHz": 21.6, "highest_NQR_line_MHz": 10.9}, "Br2": {"Vzz_1e21_V_per_m2": 29.7, "asymmetry": 0.1, "isotope": "79Br", "quadrupole_coupling_size_MHz": 222, "highest_NQR_line_MHz": 111}, "Br3": {"Vzz_1e21_V_per_m2": 27.0, "asymmetry": 0.09, "isotope": "79Br", "quadrupole_coupling_size_MHz": 202, "highest_NQR_line_MHz": 101}}}, "structure": {"cell": {"a": 9.81, "b": 13.352, "c": 10.676, "beta": 111.91}, "sites": [["Rb", "4e", 0, 0.3614, 0.25], ["Ba", "4a", 0, 0, 0], ["Hg", "4e", 0, 0.6808, 0.25], ["Br", "4e", 0, 0.1139, 0.25], ["Br", "8f", 0.1392, 0.214, 0.6271], ["Br", "8f", 0.1649, 0.4344, 0.9551]], "relaxed_in": "r²SCAN+rVV10", "starting_structure": "a calculated one from the Alexandria database"}, "ground_state": {"method": "r²SCAN+rVV10", "program": "dft", "energy_above_hull_meV_per_atom": 108, "magnetic_order": "none"}, "run_times": {"this_property": ["r²SCAN+rVV10 single point with electric field gradients (16 atoms, 63 k-points): 48 s on 4 vCPUs (Intel Xeon)."]}}